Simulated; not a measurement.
{"formula": "Sc4AgIn", "space_group": "C2/m", "property": "relaxed structure and formation energy", "method": {"name": "r²SCAN", "program": "dft", "known_error": "On alloys and other crystals with few anions or none in our tests, it missed measured formation enthalpies by 0.05 eV per atom and volumes by 1.5% on average. Its competing phases and elements may have used any of our builds. Put on one zero, their energies agreed within 0.13 meV per atom in nine of ten, but about one magnetic run in fifty ended in another state."}, "notes": ["A learned potential took the relaxation's first steps, and DFT finished it. No distortion of lower symmetry was looked for, except any that an order of spins or orbitals brings, so the crystal may be unstable against one.", "The hull is built from a list of measured and predicted phases of these elements, in the same method. Most of those were relaxed by a learned potential and then loosely by DFT, which in a few left the potential's cell as it was.", "In our tests the cohesive energies of 22 transition metals missed by 0.4 eV per atom on average, and a compound carries its elements' errors in proportion.", "The states at the Fermi level are averaged over about 0.1 eV.", "A label such as Sc1 counts that element's sites, in the structure's order.", "The formation energy is relative to hcp Sc (ferromagnetic in r²SCAN, unlike the real metal; the moments lower that metal by about 40 meV per Sc atom), fcc Ag and tetragonal In.", "Our list of phases has no other structure of this formula, so none was compared.", "r²SCAN can give a metal moments that are too large, or that the real one lacks, and can choose the wrong order."], "caution": "Some of these results are doubtful; see the notes after them.", "structure": {"cell": {"a": 11.22, "b": 3.51, "c": 7.208, "beta": 108.6}, "sites": [["Sc", "4i", 0.3389, 0, 0.6821], ["Sc", "4i", 0.3488, 0, 0.16], ["Ag", "2a", 0, 0, 0], ["In", "2c", 0, 0, 0.5]], "relaxed_in": "r²SCAN", "before_relaxation": {"source": "a calculated one from the Alexandria database", "space_group": "C2/m", "cell": {"a": 12.905, "b": 3.295, "c": 6.606, "beta": 104.77}, "sites": [["Sc", "4i", 0.3389, 0, 0.6743], ["Sc", "4i", 0.3413, 0, 0.1649], ["Ag", "2a", 0, 0, 0], ["In", "2c", 0, 0, 0.5]]}}, "values": {"formation_energy_eV_per_atom": -0.276, "energy_above_hull_meV_per_atom": 67, "cohesive_energy_eV_per_atom": 3.84, "band_gap_eV": 0.0, "states_at_fermi_level_per_eV_per_atom": 0.48, "unenhanced_sommerfeld_coefficient_mJ_per_K2_per_mol_of_atoms": 1.13, "density_g_per_cm3": 4.97, "volume_Å3_per_atom": 22.42, "magnetic_order": "ferromagnetic", "kind_of_order_is_decided_in_this_method": true, "net_moment_μB_per_formula_unit": 3.73, "dimensions_of_bonding": 3, "is_polar": false, "nearest_neighbours_Å": {"Sc–Ag": 2.92, "Sc–In": 3.05}, "neighbours": {"Sc1": "2 Ag at 2.99 Å, 3 In (2 at 3.10 and 1 at 3.61 Å) and 8 Sc at 3.22 to 3.51 Å", "Sc2": "2 Ag at 2.92 Å, 2 In at 3.05 Å and 8 Sc at 3.17 to 3.51 Å", "Ag": "8 Sc (4 at 2.92 and 4 at 2.99 Å) [cube]", "In": "10 Sc (4 at 3.05, 4 at 3.10 and 2 at 3.61 Å), 2 In at 3.51 Å and 2 Ag at 3.60 Å"}, "shortest_distances_of_other_pairs_Å": {"Ag–Ag": 3.51}, "lowest_mixture_of_other_formulas": [{"formula": "Sc3In", "space_group": "P6_3/mmc", "share_of_atoms": 0.667, "formation_energy_eV_per_atom": -0.382, "structure_is_from": "the Materials Project"}, {"formula": "ScAg", "space_group": "Pm-3m", "share_of_atoms": 0.333, "formation_energy_eV_per_atom": -0.266, "structure_is_from": "the Materials Project"}], "energy_above_that_mixture_meV_per_atom": 67}, "notes_on_the_results": {"notes": ["The crystal's relaxation moved far from the starting structure."]}, "run_times": {"relaxation_and_ground_state": ["The learned potential PET-MAD, first guess at the structure, which DFT may not use (6 atoms): 14 s on 4 vCPUs (AMD EPYC).", "r²SCAN single point, 3 runs: from 12 s (6 atoms, 80 k-points, spin-polarised) to 21 s (12 atoms, 40 k-points, spin-polarised) on 4 vCPUs (AMD EPYC), summing to 50 s.", "r²SCAN single point, 32 runs (spin-polarised): from 9 s (6 atoms, 480 k-points, light settings) to 48 s (12 atoms, 240 k-points, light settings) on 16 vCPUs (AMD EPYC), summing to 12 min.", "r²SCAN relaxation, 11 runs (spin-polarised): from 12 s (6 atoms, 288 k-points, 2 steps) to 2.6 min (12 atoms, 144 k-points, 8 steps) on 16 vCPUs, summing to 8.1 min.", "r²SCAN single point, 5 runs (spin-polarised, light settings): from 27 s (12 atoms, 225 k-points) to 2.4 min (12 atoms, 240 k-points) on 16 vCPUs (AMD EPYC), summing to 7.2 min.", "r²SCAN single point with band energies (6 atoms, 784 k-points, bands at 451 k-points, spin-polarised): 23 s on 16 vCPUs (AMD EPYC).", "Together these used 7.5 vCPU-hours."]}}